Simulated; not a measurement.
{"formula": "NaGdTe2", "space_group": "R-3m", "property": "magnetic ground state among collinear orders", "method": {"name": "r²SCAN+rVV10", "program": "dft", "known_error": "On compounds whose moments are Gd's in our tests, it told rightly whether a magnet has a net moment or is an antiferromagnet in 74 of 88, and gave a net moment to 14 of the 68 antiferromagnets. Its competing phases and elements may have used any of our builds. Put on one zero, their energies agreed within 0.13 meV per atom in nine of ten, but about one magnetic run in fifty ended in another state."}, "notes": ["The moments are spins alone, and a site's is that within a sphere whose radius is about 0.4 of its atom's shortest bond.", "The values with spin–orbit coupling rest on a further run, with no atom moved and the spins started along c. All the others leave it out.", "The gap in r²SCAN+rVV10 is typically 20 to 30% too narrow, by our tests.", "With spin–orbit coupling a gap in r²SCAN+rVV10 is usually too narrow, so it needn't be nearer the real one than the gap without.", "The nearest spins form triangles, whose three spins can't all be opposed. So a non-collinear order, which this search leaves out, may be lower."], "caution": "Some of these results are doubtful; see the notes after them.", "values": {"magnetic_order": "antiferromagnetic", "kind_of_order_is_decided_in_this_method": true, "net_moment_μB_per_formula_unit": 0.0, "site_moments_μB": {"Gd": [7.03, -7.03]}, "with_spin_orbit": {"sizes_of_spin_moments_μB": {"Gd": 7.0}}, "without_it_on_the_same_k_points": {"sizes_of_spin_moments_μB": {"Gd": 7.03}}, "list_of_orders": [{"order": "the ground state's order (spins opposed in 2/3 of the Gd–Gd pairs at 4.44 Å and 1/3 at 7.84 Å)", "energy_meV_per_magnetic_atom": -1.1}, {"order": "spins opposed in 2/3 of the Gd–Gd pairs at 4.44 Å and 2/3 at 7.84 Å", "energy_meV_per_magnetic_atom": -1.1}, {"order": "spins opposed in none of the Gd–Gd pairs at 4.44 Å and all at 7.84 Å", "energy_meV_per_magnetic_atom": -0.3}, {"order": "parallel spins", "energy_meV_per_magnetic_atom": 0}]}, "structure": {"cell": {"a": 4.438, "c": 22.241}, "sites": [["Na", "3a", 0, 0, 0], ["Gd", "3b", 0, 0, 0.5], ["Te", "6c", 0, 0, 0.2459]], "relaxed_in": "r²SCAN+rVV10", "starting_structure": "a calculated one from the Alexandria database"}, "ground_state": {"method": "r²SCAN+rVV10", "program": "dft", "energy_above_hull_meV_per_atom": 0}, "notes_on_the_results": {"notes": ["By their coarse meshes of k-points, the list's energies can be several meV off.", "Spins are opposed in 2/3 of the Gd–Gd pairs at 4.44 Å. The spins form alternating (101) layers, 3.8 Å apart.", "This is the lowest state found from four collinear starts. The list's distances and energies, per Gd, are from rougher runs with fewer k-points, on the structure relaxed from parallel spins. With the full k-points, and relaxed only where that promised a gain, this state lies 1.1 meV per Gd below parallel spins. Relaxing this order promised next to no gain, so its structure is the one to which the parallel start relaxed."]}}